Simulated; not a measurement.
{"formula": "Cs3Sc3NpS8", "space_group": "R-3m", "property": "electric field gradients and quadrupole couplings", "method": {"name": "r²SCAN+rVV10", "program": "dft", "known_error": "In our tests on 74 crystals, none a known magnet or with a U, 83 quadrupole couplings lay typically 10% from the measured ones, but small ones can be far off, and in four salts with nearly degenerate d orbitals Fe's Mössbauer splittings were mostly 1.6 to 3 times too large."}, "notes": ["The gradients are for atoms at rest. Vzz is the tensor's principal value of largest size. A coupling is the size of eQVzz/h, for the isotope's tabulated quadrupole moment Q (Stone, IAEA, INDC(NDS)-0833, 2021). A site's number counts its element's sites in the structure's order.", "Spin–orbit coupling is left out, which can move the gradients at and beside Np. In our tests it moved some heavy elements' by next to nothing, and Bi's in Bi₂Se₃ by over half.", "The gradients are those of the magnetic state, whose order, uneven filling of the orbitals or slight distortion can give a site a gradient or an asymmetry that the structure's symmetry forbids. Where it makes a site's atoms differ, the largest is given. An NQR line leaves out the hyperfine field of that order, which would split it.", "The remaining notes are on the crystal's structure and ground state.", "A partly filled 5f shell has several states in r²SCAN, and a calculation can end in one that is up to 0.1 eV per atom above the lowest, with another gap and another ranking of the magnetic orders.", "The ground state's moments on neptunium are the spins alone, without the orbital moments that spin–orbit coupling brings. The real moments on neptunium, and their order, may be quite different, or they may vanish.", "r²SCAN puts the filled 5f levels of neptunium too high and the empty ones too low, so the real gap may be much wider than r²SCAN's.", "r²SCAN+rVV10 can choose the wrong magnetic order, or give one to a crystal that really has none."], "caution": "Some of these results are doubtful; see the notes after them.", "values": {"sites": {"Cs": {"Vzz_1e21_V_per_m2": -17.0, "asymmetry": 0.59, "isotope": "133Cs", "quadrupole_coupling_size_MHz": 1.41, "highest_NQR_line_MHz": 0.291}, "Sc": {"Vzz_1e21_V_per_m2": -0.54, "asymmetry": 0.95, "Vzz_axis": "at right angles to c", "isotope": "45Sc", "quadrupole_coupling_size_MHz": 2.87, "highest_NQR_line_MHz": 0.556}, "Np": {"Vzz_1e21_V_per_m2": null}, "S1": {"Vzz_1e21_V_per_m2": -0.74, "asymmetry": 0.0, "isotope": "33S", "quadrupole_coupling_size_MHz": 1.24, "highest_NQR_line_MHz": 0.62}, "S2": {"Vzz_1e21_V_per_m2": -1.54, "asymmetry": 0.88, "isotope": "33S", "quadrupole_coupling_size_MHz": 2.58, "highest_NQR_line_MHz": 1.45}}}, "structure": {"cell": {"a": 7.679, "c": 24.265}, "sites": [["Cs", "9d", 0.5, 0, 0.5], ["Sc", "9e", 0.5, 0, 0], ["Np", "3a", 0, 0, 0], ["S", "6c", 0, 0, 0.2762], ["S", "18h", 0.162, 0.838, 0.6075]], "relaxed_in": "r²SCAN+rVV10", "starting_structure": "a calculated one from the Alexandria database"}, "ground_state": {"method": "r²SCAN+rVV10", "program": "dft", "energy_above_hull_meV_per_atom": 5, "magnetic_order": "antiferromagnetic"}, "notes_on_the_results": {"notes": ["In 10²¹ V/m², Vzz comes out as +0.3 (asymmetry 0.47) at Np. That isn't given as a value, since the f shell may be partly filled, and this calculation can't be relied on for which of its orbitals are filled.", "Where the asymmetry is near 1, Vzz's sign and axis say little."]}, "run_times": {"this_property": ["r²SCAN+rVV10 single point with electric field gradients (30 atoms, 64 k-points, spin-polarised): 2.5 min on 16 vCPUs (Intel Xeon)."]}}